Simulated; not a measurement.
{"formula": "BiCd(BF4)F6", "space_group": "P2_1/c", "property": "spin–orbit splittings at the band edges", "method": {"name": "r²SCAN with spin–orbit coupling", "program": "dft", "known_error": "In our tests on 11 semiconductors with no atom heavier than tellurium, r²SCAN's split-off energies were typically 5% under the measured ones (in Carrier and Wei, arXiv:cond-mat/0403409), while its gaps are usually too narrow, and its spin splittings have had only one test against measurement (Sakano et al., arXiv:1205.3005)."}, "notes": ["The bands, and so the gap, were made self-consistent with spin–orbit coupling, with no atom moved.", "The crystal has an inversion, which with time reversal keeps every level twofold, so no band's spins are split.", "Coordinates of k are in the reciprocal axes of the conventional cell.", "The remaining notes are on the crystal's structure and ground state.", "The gap of a halide in r²SCAN is typically 25 to 35% too narrow, by our tests."], "values": {"r²SCAN_gap_without_the_coupling_eV": 3.24, "r²SCAN_gap_with_the_coupling_eV": 3.27, "valence_top_at": "zone-boundary point k = (0.5, 0, 0)", "conduction_bottom_at": "Γ", "valence_spin_splitting_meV": 0, "valence_spin_splitting_coefficient_α_eV_Å": 0, "conduction_spin_splitting_meV": 0, "conduction_spin_splitting_coefficient_α_eV_Å": 0}, "structure": {"cell": {"a": 8.334, "b": 9.422, "c": 8.983, "beta": 92.9}, "sites": [["Bi", "4e", 0.1661, 0.0652, 0.2692], ["Cd", "4e", 0.3251, 0.0239, 0.7113], ["B", "4e", 0.4383, 0.7277, 0.4962], ["F", "4e", 0.0767, 0.5734, 0.2447], ["F", "4e", 0.1776, 0.0771, 0.0506], ["F", "4e", 0.1595, 0.6434, 0.7669], ["F", "4e", 0.1573, 0.0735, 0.4936], ["F", "4e", 0.179, 0.22, 0.7753], ["F", "4e", 0.3343, 0.6708, 0.0528], ["F", "4e", 0.3502, 0.6387, 0.398], ["F", "4e", 0.4092, 0.0574, 0.3029], ["F", "4e", 0.4409, 0.204, 0.5805], ["F", "4e", 0.4917, 0.1465, 0.8879]], "relaxed_in": "r²SCAN", "starting_structure": "a calculated one from the Materials Project"}, "ground_state": {"method": "r²SCAN", "program": "dft", "energy_above_hull_meV_per_atom": 0, "magnetic_order": "none"}, "notes_on_the_results": {"notes": ["Without the coupling, neither edge is a threefold level that lies clear of the other bands, so no split-off energy is given."]}, "run_times": {"this_property": ["r²SCAN+SOC single point with band energies (52 atoms, 16 k-points, with a search for the band edges over many further k-points): 40 s on 16 vCPUs (AMD EPYC)."]}}